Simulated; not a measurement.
{"formula": "Sr6Ca2Mn5Fe3O24", "space_group": "P2", "property": "relaxed structure and formation energy", "method": {"name": "r²SCAN+U (U = 1.7 eV on Mn and 2.5 eV on Fe)", "program": "dft", "known_error": "On oxides and halides with a U in our tests, it missed measured formation enthalpies by 0.03 eV per atom and volumes by 1% on average. Its competing phases and elements may have used any of our builds. Put on one zero, their energies agreed within 0.13 meV per atom in nine of ten, but about one magnetic run in fifty ended in another state."}, "notes": ["The hull is built from a list of measured and predicted phases of these elements, in the same method. Most of those were relaxed by a learned potential and then loosely by DFT, which in a few left the potential's cell as it was.", "The energies of the metals with a U, and of O₂, F₂ and Cl₂, each have a shift that is fitted to measured formation enthalpies.", "The states at the Fermi level are averaged over about 0.1 eV.", "A label such as Sr1 counts that element's sites, in the structure's order.", "The formation energy is relative to fcc Sr (ferromagnetic in r²SCAN, unlike the real metal; the moments lower that metal by about 8 meV per Sr atom), fcc Ca, Mn's fitted energy, Fe's fitted energy and O₂'s fitted energy.", "r²SCAN+U can choose the wrong magnetic order, or give one to a crystal that really has none."], "caution": "Some of these results are doubtful; see the notes after them.", "structure": {"cell": {"a": 7.581, "b": 7.643, "c": 7.603, "beta": 90}, "sites": [["Sr", "2e", 0.2493, 0, 0.7505], ["Sr", "2e", 0.2493, 0.5008, 0.2492], ["Sr", "2e", 0.2488, 0.5008, 0.7507], ["Ca", "2e", 0.2475, 0.9998, 0.2478], ["Mn", "1a", 0, 0.2487, 0], ["Mn", "1a", 0, 0.7523, 0], ["Mn", "1b", 0, 0.752, 0.5], ["Mn", "1c", 0.5, 0.2486, 0], ["Mn", "1c", 0.5, 0.7523, 0], ["Fe", "1b", 0, 0.2486, 0.5], ["Fe", "1d", 0.5, 0.2484, 0.5], ["Fe", "1d", 0.5, 0.7522, 0.5], ["O", "1a", 0, 0.0001, 0], ["O", "1a", 0, 0.5009, 0], ["O", "1b", 0, 0.502, 0.5], ["O", "1b", 0, 0.9988, 0.5], ["O", "1c", 0.5, 0.0009, 0], ["O", "1c", 0.5, 0.5005, 0], ["O", "1d", 0.5, 0.0005, 0.5], ["O", "1d", 0.5, 0.5005, 0.5], ["O", "2e", -0.0213, 0.2499, 0.2478], ["O", "2e", 0.0274, 0.7575, 0.249], ["O", "2e", 0.2492, 0.7503, 0.5231], ["O", "2e", 0.2505, 0.2436, 0.0275], ["O", "2e", 0.2497, 0.7509, -0.0234], ["O", "2e", 0.2519, 0.2435, 0.4741], ["O", "2e", 0.5245, 0.2506, 0.2475], ["O", "2e", 0.4725, 0.7583, 0.2484]], "relaxed_in": "r²SCAN+U (U = 1.7 eV on Mn and 2.5 eV on Fe)", "before_relaxation": {"source": "a calculated one from the Materials Project", "space_group": "P2", "cell": {"a": 7.757, "b": 7.752, "c": 7.8, "beta": 90}, "sites": [["Sr", "2e", 0.2494, 0, 0.7511], ["Sr", "2e", 0.2495, 0.5011, 0.249], ["Sr", "2e", 0.2495, 0.501, 0.751], ["Ca", "2e", 0.2492, 0.9997, 0.2486], ["Mn", "1a", 0, 0.249, 0], ["Mn", "1a", 0, 0.7518, 0], ["Mn", "1b", 0, 0.7519, 0.5], ["Mn", "1c", 0.5, 0.2493, 0], ["Mn", "1c", 0.5, 0.752, 0], ["Fe", "1b", 0, 0.249, 0.5], ["Fe", "1d", 0.5, 0.2491, 0.5], ["Fe", "1d", 0.5, 0.7518, 0.5], ["O", "1a", 0, 0.0002, 0], ["O", "1a", 0, 0.501, 0], ["O", "1b", 0, 0.5033, 0.5], ["O", "1b", 0, 0.9975, 0.5], ["O", "1c", 0.5, 0.0009, 0], ["O", "1c", 0.5, 0.5002, 0], ["O", "1d", 0.5, 0.0023, 0.5], ["O", "1d", 0.5, 0.4986, 0.5], ["O", "2e", 0.0022, 0.2471, 0.2455], ["O", "2e", 0.0028, 0.7543, 0.2492], ["O", "2e", 0.2471, 0.7539, 0.4979], ["O", "2e", 0.2503, 0.247, 0.0027], ["O", "2e", 0.2496, 0.7542, 0.0029], ["O", "2e", 0.2519, 0.2473, 0.498], ["O", "2e", 0.4978, 0.247, 0.2473], ["O", "2e", 0.4978, 0.7539, 0.2455]]}}, "values": {"formation_energy_eV_per_atom": -2.396, "energy_above_hull_meV_per_atom": 38, "band_gap_eV": 0.0, "states_at_fermi_level_per_eV_per_atom": 0.08, "unenhanced_sommerfeld_coefficient_mJ_per_K2_per_mol_of_atoms": 0.19, "density_g_per_cm3": 5.4, "volume_Å3_per_atom": 11.01, "magnetic_order": "ferrimagnetic", "kind_of_order_is_decided_in_this_method": false, "net_moment_μB_per_formula_unit": 15.0, "dimensions_of_bonding": 3, "is_polar": true, "nearest_neighbours_Å": {"Fe–O": 1.89, "Mn–O": 1.89, "Ca–O": 2.49, "Sr–O": 2.56}, "neighbours": {"Sr1 and Sr2": "12 O at 2.56 to 2.83 Å [SrO₁₂ cuboctahedron]", "Sr3": "12 O at 2.57 to 2.89 Å [SrO₁₂ cuboctahedron]", "Ca": "12 O at 2.49 to 2.84 Å [CaO₁₂ cuboctahedron]", "Mn1, Mn2, Mn3, Mn4 and Mn5": "6 O at 1.89 to 1.93 Å [MnO₆ octahedron]", "Fe1, Fe2 and Fe3": "6 O at 1.89 to 1.94 Å [FeO₆ octahedron]", "O1 and O5": "2 Mn at 1.89 to 1.90 Å (180° apart), 2 Ca at 2.66 to 2.69 Å and 2 Sr at 2.68 to 2.69 Å", "O2 and O6": "2 Mn at 1.92 to 1.93 Å (180° apart) and 4 Sr at 2.67 to 2.69 Å", "O3": "1 Mn at 1.91 Å, 1 Fe at 1.94 Å (Mn–O–Fe 180°) and 4 Sr at 2.68 Å", "O4": "1 Mn at 1.89 Å, 1 Fe at 1.91 Å (Mn–O–Fe 180°), 2 Ca at 2.68 Å and 2 Sr at 2.68 Å", "O7": "2 Fe at 1.89 and 1.90 Å (180° apart), 2 Sr at 2.69 Å and 2 Ca at 2.71 Å", "O8": "2 Fe at 1.92 and 1.93 Å (180° apart) and 4 Sr at 2.69 Å", "O9, O11 and O15": "1 Mn at 1.89 to 1.90 Å, 1 Fe at 1.91 to 1.93 Å (Mn–O–Fe 169 to 170°), 3 Sr at 2.57 to 2.83 Å and 1 Ca at 2.79 to 2.84 Å", "O10 and O12": "2 Mn at 1.90 to 1.92 Å (167° apart), 1 Ca at 2.49 to 2.51 Å and 3 Sr at 2.58 to 2.88 Å", "O13": "2 Mn at 1.90 and 1.91 Å (169° apart), 3 Sr (1 at 2.56, 1 at 2.57 and 1 at 2.82 Å) and 1 Ca at 2.81 Å", "O14": "2 Fe at 1.89 and 1.92 Å (168° apart), 1 Ca at 2.54 Å and 3 Sr (1 at 2.61, 1 at 2.81 and 1 at 2.88 Å)", "O16": "1 Mn at 1.90 Å, 1 Fe at 1.93 Å (Mn–O–Fe 167°), 1 Ca at 2.51 Å and 3 Sr (1 at 2.60, 1 at 2.80 and 1 at 2.89 Å)"}, "shortest_distances_of_other_pairs_Å": {"Ca–Mn": 3.26, "Sr–Mn": 3.28, "Sr–Fe": 3.29, "Ca–Fe": 3.29, "Sr–Ca": 3.77, "Sr–Sr": 3.78, "Mn–Mn": 3.79, "Mn–Fe": 3.79, "Fe–Fe": 3.79}, "lowest_mixture_of_other_formulas": [{"formula": "SrFeO3", "space_group": "Pm-3m", "share_of_atoms": 0.375, "formation_energy_eV_per_atom": -2.236, "structure_is_from": "the Materials Project"}, {"formula": "SrMnO3", "space_group": "C222_1", "share_of_atoms": 0.375, "formation_energy_eV_per_atom": -2.551, "structure_is_from": "the Materials Project"}, {"formula": "Ca2Mn3O8", "space_group": "C2/m", "share_of_atoms": 0.163, "formation_energy_eV_per_atom": -2.432, "structure_is_from": "the Materials Project"}, {"formula": "Ca2MnO4", "space_group": "I4_1/acd", "share_of_atoms": 0.087, "formation_energy_eV_per_atom": -2.784, "structure_is_from": "the Materials Project"}], "energy_above_that_mixture_meV_per_atom": 38}, "notes_on_the_results": {"notes": ["DFT reaches this structure both by itself and after a learned potential has taken the relaxation's first steps. No distortion of lower symmetry was looked for, except any that an order of spins or orbitals brings, so the crystal may be unstable against one.", "Through its 12 O, Sr1 shares faces with 2 Sr, 4 Ca, 5 Mn and 3 Fe, and corners with 12 Sr. Through its 12 O, Sr2 shares faces with 4 Sr, 2 Ca, 5 Mn and 3 Fe, and corners with 12 Sr. Through its 12 O, Sr3 shares faces with 6 Sr, 5 Mn and 3 Fe, and corners with 4 Sr and 8 Ca. Through its 12 O, Ca shares faces with 6 Sr, 5 Mn and 3 Fe, and corners with 8 Sr and 4 Ca. Through their 6 O, Mn1, Mn4 and Mn5 each share faces with 6 Sr and 2 Ca, and corners with 4 Mn (Mn–O–Mn 167 to 180°) and 2 Fe. Through its 6 O, Mn2 shares faces with 6 Sr and 2 Ca, and corners with 6 Mn (Mn–O–Mn 167 to 180°). Through its 6 O, Mn3 shares faces with 6 Sr and 2 Ca, and corners with 2 Mn (Mn–O–Mn 167°) and 4 Fe. Through their 6 O, Fe1 and Fe3 each share faces with 6 Sr and 2 Ca, and corners with 4 Mn and 2 Fe (Fe–O–Fe 168 to 180°). Through its 6 O, Fe2 shares faces with 6 Sr and 2 Ca, and corners with 2 Mn and 4 Fe (Fe–O–Fe 168 to 180°).", "No other structure of this formula was found to lie lower.", "The magnetic order is undecided, since the lowest states are too close to rank with confidence.", "Occupations of the d shells' natural orbitals, out of 1 for each spin, with U = 2.5 eV on Fe and 1.7 eV on Mn: Mn1, majority 0.99 × 3, 0.53, 0.45 and minority 0.29 × 2, 0.16, 0.15 × 2; Mn2, majority 0.99 × 3, 0.46, 0.45 and minority 0.31 × 2, 0.17, 0.16 × 2; Mn3, majority 0.99 × 3, 0.56, 0.49 and minority 0.28, 0.27, 0.14 × 3; Mn4, majority 0.99 × 3, 0.45, 0.44 and minority 0.34, 0.31, 0.17, 0.16 × 2. Other sites are left out.", "The electrons with a U may settle in several states, and this is the lowest that a search found in this cell.", "The crystal comes out as a metal with its U, which suits insulators: a U favours moments, and an order of charges or orbitals that would open a gap can be missed."]}, "run_times": {"relaxation_and_ground_state": ["The learned potential PET-OMat, first guess at the structure, which DFT may not use (40 atoms): 11 s on 4 vCPUs (Intel Xeon).", "r²SCAN+U single point, 9 runs (40 atoms, 3×3×3 k-mesh, spin-polarised): 46 s to 3.4 min each on 4 vCPUs, summing to 17 min.", "r²SCAN+U single point, 3 runs (40 atoms, 3×3×3 k-mesh, spin-polarised): 50 to 51 s each on 16 vCPUs, summing to 2.5 min.", "r²SCAN+U single point, 2 runs (40 atoms, spin-polarised): 5 s (3×3×3 k-mesh) and 9 s (200 k-points) on one H100 GPU.", "r²SCAN+U search for the lowest filling of the orbitals, 3 runs (40 atoms, 8 k-points, spin-polarised, light settings): 61 s to 8.2 min each on 4 vCPUs, summing to 16 min.", "r²SCAN+U relaxation (40 atoms, 90 k-points, spin-polarised, 6 steps): 3.3 min on 16 vCPUs (AMD EPYC).", "r²SCAN+U relaxation (40 atoms, 36 k-points, spin-polarised, 7 steps): 8 s on one H100 GPU.", "r²SCAN+U single point (40 atoms, 54 k-points, light settings): 6.5 min on 16 vCPUs (AMD EPYC).", "r²SCAN+U single point, 66 runs (spin-polarised): from 18 s (40 atoms, 16 k-points, light settings) to 2.9 min (40 atoms, 200 k-points) on 16 vCPUs, summing to 73 min.", "r²SCAN+U relaxation, 2 runs (40 atoms, 96 k-points, spin-polarised): 2.4 min (6 steps) and 3.0 min (7 steps) on 16 vCPUs (AMD EPYC).", "r²SCAN+U single point with band energies, 2 runs (40 atoms, 200 k-points, spin-polarised): 2.6 min (bands at 5 k-points) and 4.7 min (bands at 134 k-points) on 16 vCPUs (AMD EPYC).", "Together these used 28 vCPU-hours and 22 s of an H100."]}}